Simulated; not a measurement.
{"formula": "Ti6PdIn", "space_group": "Pm-3", "property": "relaxed structure and formation energy", "method": {"name": "r²SCAN", "program": "dft", "known_error": "On alloys and other crystals with few anions or none in our tests, it missed measured formation enthalpies by 0.05 eV per atom and volumes by 1.5% on average. Its competing phases and elements may have used one too. Put on one zero, their energies agreed within 0.13 meV per atom in nine of ten, but about one magnetic run in fifty ended in another state."}, "notes": ["A learned potential took the relaxation's first steps, and DFT finished it. No distortion of lower symmetry was looked for, except any that an order of spins or orbitals brings, so the crystal may be unstable against one.", "The hull is built from a list of measured and predicted phases of these elements, in the same method. Most of those were relaxed by a learned potential and then loosely by DFT, which in a few left the potential's cell as it was.", "In our tests the cohesive energies of 22 transition metals missed by 0.4 eV per atom on average, and a compound carries its elements' errors in proportion.", "The states at the Fermi level are averaged over about 0.1 eV.", "Our list of phases has no other structure of this formula, so none was compared."], "caution": "Some of these results are doubtful; see the notes after them.", "structure": {"cell": {"a": 5.143}, "sites": [["Ti", "6f", 0.2402, 0, 0.5], ["Pd", "1a", 0, 0, 0], ["In", "1b", 0.5, 0.5, 0.5]], "relaxed_in": "r²SCAN", "before_relaxation": {"source": "a calculated one from the Open Quantum Materials Database", "space_group": "Pm-3", "cell": {"a": 5.121}, "sites": [["Ti", "6f", 0.242, 0, 0.5], ["Pd", "1a", 0, 0, 0], ["In", "1b", 0.5, 0.5, 0.5]]}}, "values": {"formation_energy_eV_per_atom": -0.244, "energy_above_hull_meV_per_atom": 24, "cohesive_energy_eV_per_atom": 4.57, "band_gap_eV": 0.0, "states_at_fermi_level_per_eV_per_atom": 1.05, "unenhanced_sommerfeld_coefficient_mJ_per_K2_per_mol_of_atoms": 2.48, "density_g_per_cm3": 6.21, "volume_Å3_per_atom": 17.0, "magnetic_order": "antiferromagnetic", "kind_of_order_is_decided_in_this_method": true, "net_moment_μB_per_formula_unit": 0.0, "dimensions_of_bonding": 3, "is_polar": false, "nearest_neighbours_Å": {"Ti–Ti": 2.47, "Ti–Pd": 2.85, "Ti–In": 2.9}, "neighbours": {"Ti": "10 Ti (1 at 2.47, 1 at 2.67 and 8 at 3.15 Å), 2 Pd at 2.85 Å and 2 In at 2.90 Å", "Pd": "12 Ti at 2.85 Å [distorted icosahedron]", "In": "12 Ti at 2.90 Å [icosahedron]"}, "lowest_mixture_of_other_formulas": [{"formula": "Ti3In", "space_group": "Pm-3m", "share_of_atoms": 0.5, "formation_energy_eV_per_atom": -0.194, "structure_is_from": "the Materials Project"}, {"formula": "Ti3Pd", "space_group": "Pm-3n", "share_of_atoms": 0.5, "formation_energy_eV_per_atom": -0.342, "structure_is_from": "the Materials Project"}], "energy_above_that_mixture_meV_per_atom": 24}, "notes_on_the_results": {"notes": ["The formation energy is relative to ω-Ti (lower in r²SCAN than its usual form), fcc Pd (ferromagnetic in r²SCAN, unlike the real metal; the moments lower it by about 10 meV per atom) and tetragonal In.", "The relaxed crystal is itself among the listed phases, one from OQMD.", "DFT often gives a metal weak moments that the real one lacks, so this one's may not be real."]}, "run_times": {"relaxation_and_ground_state": ["The learned potential PET-MAD, first guess at the structure, which DFT may not use (8 atoms): 11 s on 4 vCPUs (Intel Xeon).", "r²SCAN single point, 9 runs (8 atoms): from 6 s (250 k-points, light settings) to 27 s (250 k-points, spin-polarised, light settings) on 4 vCPUs (AMD EPYC), summing to 2.3 min.", "r²SCAN single point, 3 runs (16 atoms, spin-polarised): from 14 s (5×5×5 k-mesh, light settings) to 29 s (7×7×7 k-mesh) on 16 vCPUs (AMD EPYC), summing to 60 s.", "r²SCAN relaxation, 3 runs (spin-polarised): from 12 s (8 atoms, 250 k-points, 4 steps) to 28 s (16 atoms, 5×5×5 k-mesh, 5 steps) on 16 vCPUs (AMD EPYC), summing to 53 s.", "r²SCAN single point with band energies (16 atoms, 7×7×7 k-mesh, bands at 145 k-points, spin-polarised): 45 s on 16 vCPUs (AMD EPYC).", "Together these used 52 vCPU-minutes."]}}